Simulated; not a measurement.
{"formula": "LaMgZnIn2", "space_group": "I-4m2", "property": "orbital make-up of the electronic states", "method": {"name": "r²SCAN, with Löwdin's projections of the states", "program": "our DFT code", "known_error": "In our tests on 61 crystals, our DFT code and VASP agreed within 0.05 eV on a centre and 1 point on a share nine times in ten, but another choice of orbitals often changes a share by 10 to 60% of itself, and typically moves a centre by 0.1 eV, or by 0.3 for an early metal's d and 0.7 for a metal's p."}, "notes": ["Our DFT code projects the states on free atoms' orbitals, made orthogonal by Löwdin's method, and our own script averages over energy, so counts and shares are approximate.", "A shell's centre is the mean energy of the middle 80% of its filled states, over all its element's atoms, and its marks are the means around their 10% and 90% points. Its count includes its share of the bonds, so a formally empty shell has one too.", "In our tests against measurement (in arXiv:1505.05245 and arXiv:2007.11150), r²SCAN put the d states of Zn and Cd 1.6 to 3.2 eV too high.", "Energies are from the Fermi level, and states are counted down to −12 eV, or −17 for La 5d, Zn 3d, In 5s and In 5p. A shell may have gaps between its marks, so its centre is a mean and needn't be a level. Weight in a distant band can pull a mark far out, and the centre too.", "Densities of states are of both spins, and are converged to about 5%, except beside narrow peaks and in dips. Those at the Fermi level are averaged over about 0.1 eV, so beside a steep edge they take in its tail.", "The rest of the states lies in shells that aren't named, such as most elements' outer s, or in no orbital, as between the atoms. Most metals' empty p shells aren't projected on, so their neighbours' counts and shares take in part of that weight.", "The d shell of La is wide enough to take in part of the neighbours' states, so its weight in the filled states and at the Fermi level can be too high.", "The f shell of La is empty in the free atom, so its count is mixed in from other states, and its weight in the filled states and at the Fermi level depends much on the projection.", "These states are calculated without spin–orbit coupling, which would split In 5p."], "values": {"filled_shells": {"La 5d": {"electrons_per_atom": 2.2, "centre_eV": -1.82, "lower_mark_eV": -5.9, "upper_mark_eV": -0.3}, "La 4f": {"electrons_per_atom": 0.1, "centre_eV": -1.21, "lower_mark_eV": -3.8, "upper_mark_eV": -0.2}, "Zn 3d": {"electrons_per_atom": 10.0, "centre_eV": -7.38, "lower_mark_eV": -7.6, "upper_mark_eV": -7.2}, "In 5s": {"electrons_per_atom": 1.3, "centre_eV": -5.92, "lower_mark_eV": -7.8, "upper_mark_eV": -2.3}, "In 5p": {"electrons_per_atom": 2.9, "centre_eV": -2.17, "lower_mark_eV": -5.5, "upper_mark_eV": -0.6}}, "states_at_the_fermi_level_per_eV_per_atom": 0.28, "mean_states_per_eV_per_atom_in_ranges_from_the_fermi_level": {"−1.5 to 0 eV": 0.57, "−0.3 to 0 eV": 0.34, "0 to 0.3 eV": 0.23, "0 to 1.5 eV": 0.48}, "shares_at_the_fermi_level_percent": {"La 5d": 42, "In 5p": 40, "La 4f": 5, "In 5s": 2, "the rest": 10}, "states_at_the_fermi_level_per_eV_per_atom_of_its_element": {"La 5d": 0.59, "La 4f": 0.066, "Zn 3d": 0.006, "In 5s": 0.016, "In 5p": 0.28}}, "structure": {"cell": {"a": 4.52, "c": 12.109}, "sites": [["La", "2a", 0, 0, 0], ["Mg", "2c", 0, 0.5, 0.25], ["Zn", "2d", 0, 0.5, 0.75], ["In", "4e", 0, 0, 0.3853]], "relaxed_in": "r²SCAN", "starting_structure": "a calculated one from the Alexandria database"}, "ground_state": {"method": "r²SCAN", "program": "our DFT code", "energy_above_hull_meV_per_atom": 47, "magnetic_order": "none"}, "notes_on_the_results": {"notes": ["Within 1.5 eV of the Fermi level the density of states, per eV and atom and averaged over about 0.1 eV, is highest (1.51) at the upper end of that range. Within 1.5 eV of the Fermi level it is lowest (0.22) at +0.20 eV."]}, "run_times": {"this_property": ["Our DFT code, r²SCAN single point with density of states (5 atoms, 9×9×9 k-mesh, 16×16×16 k-mesh for the density of states): 16 s on 16 vCPUs (Intel Xeon)."]}}